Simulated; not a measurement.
{"property": "core-level binding energies and their shifts (XPS)", "surface": "hydroxylated β-Ga₂O₃(010), with 5.8 terminal OH and 5.8 bridging OH per nm²", "species": "What this step leaves on the surface.", "step": "Co-reactant's ligand exchange, on hydroxylated β-Ga₂O₃(010), with 5.8 terminal OH and 5.8 bridging OH per nm²: first Sn(NMe₂)₄ binds at O–H and loses NMe₂ as HNMe₂; and in this step H₂O replaces the grafted group's NMe₂ with OH, releasing HNMe₂", "equation": "O–Sn(NMe₂)₃* + H₂O → O–Sn(NMe₂)₂(OH)* + HNMe₂", "notation": "A star marks what is bound to the surface. The atoms before a grafted atom count the surface's hydrogens that its ligands have taken, and it may be bonded to more. NMe₂ is dimethylamido.", "molecules": ["Sn(NMe₂)₄, tetrakis(dimethylamido)tin (TDMASn)", "H₂O, water", "HNMe₂, dimethylamine"], "structure_from": "r²SCAN+rVV10 in our DFT code relaxed it, after a search with a learned potential. In that functional the step's energy is -0.52 eV, where a negative one is downhill. That doesn't show that the step occurs, and the product may have lower forms.", "series": ["Core levels after a step on several surfaces: first Sn(NMe₂)₄ binds at X–H and loses NMe₂ as HNMe₂; and in this step H₂O replaces the grafted group's NMe₂ with OH, releasing HNMe₂, changing the surface", "Core levels after a step on hydroxylated β-Ga₂O₃(010), with 5.8 terminal OH and 5.8 bridging OH per nm²: first SnL₄ binds at O–H and loses L as HL; and in this step H₂O replaces the grafted group's L with OH, releasing HL, changing the ligand L", "Core levels after a step on hydroxylated β-Ga₂O₃(010), with 5.8 terminal OH and 5.8 bridging OH per nm²: first a precursor of Sn binds at O–H and loses NMe₂ as HNMe₂; and in this step H₂O replaces the grafted group's NMe₂ with OH, releasing HNMe₂, changing the rest of the precursor"], "slab": "The slab was cut from the bulk crystal, with 6 planes, of which the lowest 2 are held. Water was split on it, at places that were sought with the learned potential PET-MAD and ranked in r²SCAN+rVV10. Its back has the same ending, which is held too. Here its cell has 89 O, 48 Ga, 44 H, Sn, 4 C and 2 N in all, on 1.37 nm², which makes 0.73 of the added species per nm². The clean face is metastable, as a rearranged form of a slab of 168 atoms lies about 0.9 eV lower in r²SCAN+rVV10.", "definition": "A binding energy is the energy that takes one electron out of that atom's core shell, with the other electrons relaxed and the nuclei held, as in the main line of an X-ray photoelectron spectrum (XPS). It counts from the clean face's vacuum level, with the substrate's own lines held where they are on the clean face, as spectra are aligned in practice. A measured spectrum counts from the sample's Fermi level, and so lies several eV lower, so it's the distances between the lines here, the substrate's included, that compare with one. A shift is this line less the other, so that a positive one is a higher binding energy. Its initial-state part is the change in the depth of the shell's Kohn–Sham level without a hole, and its final-state part is the rest, which is negative where the hole is better screened. Satellites, multiplets and vibrations are left out.", "method": "Plane-wave PAW DFT in VASP 6.6.1, in r²SCAN, HSE06 and PBEsol, all on that one structure, with a cutoff of 450 eV, real-space projectors, Gaussian smearing of 0.05 eV, the Γ point, and the Coulomb kernel cut off across the vacuum. The PAW files are O, Ga_d, H, Sn_d, C and N_GW. Each energy is the difference of two self-consistent total energies, with and without the hole (ΔSCF). The hole is spherical and has no spin, and the rest of the core is frozen. The runs have no spin. The electron leaves the slab. Our own classical correction turns the thin slab, with a hole in every cell, into a thick solid with one hole. It treats the hole as a charge in a layered dielectric (after Komsa and Pasquarello, Phys. Rev. Lett. 110, 095505, 2013), whose permittivity is the slab's own answer to a field in r²SCAN. With a hole the bands' fillings are held, with few or no empty bands, so VASP's warnings of too few bands and of their order are expected. The energy is minimised until a step gains under 3 meV, or for at most 16 steps (twice, if those still gain over 30), in PBEsol from the ground state's orbitals, and then in each other functional from the last one's. That aims at the state which grows out of the ground state, though where the hole pulls an empty level down, electrons can drift into it. Charges are Bader's, from critic2, and count the hole's own. They're only a rough guide to a shift, since a hole makes its atom's basin swell, and the border between two atoms of one element moves easily. So a species' gain of Bader electrons overstates what the hole draws from the slab, most of all where its atom is bonded to the surface. A bond here is a distance within about 0.4 Å of the sum of two covalent radii.", "scale": "The calculation gives only differences, so each functional is made to match one measured line of each element, which no shift depends on: Sn 3d5/2 at 484.9 eV from the Fermi level in white tin (as given by the X-Ray Data Booklet), with HSE06 made to match r²SCAN on SnMe4 gas instead; O 1s at 539.9 eV in H2O gas (as given by Ozaki et al., 2016); N 1s at 405.52 eV in NH3 gas (as given by Jana and Herbert, 2023); C 1s at 290.84 eV in CH4 gas (as given by Wang and Chong, 2025); Ga 2p3/2 at 1116.4 eV from the Fermi level in gallium (as given by the X-Ray Data Booklet), with HSE06 made to match r²SCAN on GaMe3 gas instead. ", "known_errors": "Our lab check was on OH, water and small molecules on oxides, half of them on TiO₂. r²SCAN missed 14 measured shifts between two lines of one element in one sample by 0.30 eV on average, or 11% of their mean size (HSE06 by 0.31 eV and PBEsol by 0.29 eV), and by 1.1 at most, and had the right sign in 14 of the 14 of 0.2 eV or more. It missed 4 distances between lines of unlike elements by 0.34 eV on average, or 0.16% (HSE06 by 0.26 eV and PBEsol by 0.53 eV), and by 0.5 at most. That met our own marks. It had no case like this one, with such a species on this sort of substrate, so these values' errors may be larger. The scale of Sn and Ga is set in a metallic crystal, and carries over to other materials less well. On such scales r²SCAN's binding energies of gases were off from measurements by -0.1 to +0.1 eV for Sn, -1.2 to -0.3 eV for Ti, -1.1 to -0.3 eV for Cr, +0.3 to +0.4 eV for Fe and +0.2 to +0.9 eV for Co (at most 0.3%), and no other element was tested. A distance between such a line and another element's has that error too, and shifts between like compounds should be surer. On the molecules by which we chose the PAW files, r²SCAN's shifts differed on average from those of all-electron PySCF, whose whole core relaxes, by 0.03 eV for Sn (1%; 5 molecules; 0.17 eV in the final-state part alone), 0.03 eV for O (2%; 8 molecules; 0.05 eV in the final-state part alone), 0.04 eV for N (1%; 8 molecules; 0.02 eV in the final-state part alone), 0.05 eV for C (1%; 10 molecules; 0.03 eV in the final-state part alone) and 0.04 eV for Ga (2%; 4 molecules; 0.29 eV in the final-state part alone). In tests on a few insulators and semiconductors, a line moved by 0.03 eV on average and 0.16 at most with the holes twice as far apart, at the same coverage (21 holes, in PBEsol); by 0.03 eV on average and 0.10 at most with a thicker slab (9 holes, in PBEsol); by 0.01 eV on average and 0.08 at most with a finer k-mesh (15 holes, in PBEsol); by 0.03 eV on average and 0.13 at most with a cutoff of 600 eV and exact projectors (9 holes, in r²SCAN). Between our thin slabs of one compound, the distance of the substrate's own lines from each other varies by up to about 0.4 eV (0.7 in SrTiO₃). No shift of a surface species from a free molecule was checked against measurements, and such a one also has the error of the face's vacuum level. The lines are for this coverage, and include the field of the species in the other cells. In three PBEsol tests outside metals, a quarter of the coverage moved a line by 0.14 to 0.37 eV, or 14 to 27% of the species' change to the vacuum level. A line also depends on its structure: bonds 0.02 Å shorter moved one molecule's Hf 4f by 0.22 eV.", "doubts_on_the_structure": ["Each line's atom is described by its bonds in the structure that was used."], "not_calculated": "The lines of 1 further sort of atom in or beside the species.", "substrate": {"about": "Its own lines are of a hole on one atom near the clean slab's middle, which is only 6 Å under its outermost atoms, moved by their initial-state shifts to the mean of that element's atoms there.", "binding_energy_eV": {"Ga 2p3/2": {"r²SCAN": 1122.49, "HSE06": 1122.66, "PBEsol": 1122.23}, "O 1s": {"r²SCAN": 535.74, "HSE06": 535.76, "PBEsol": 535.77}}, "standard_deviation_of_those_atoms'_levels_in_r²SCAN_eV": {"Ga": 0.1, "O": 0.19}, "electronic_permittivity_in_the_slab's_middle_in_r²SCAN": 3.8, "change_of_the_vacuum_level_from_the_clean_face's_in_r²SCAN_eV": -0.45}, "lines": [{"line": "Sn 3d5/2", "atom": "Sn1", "which_is": "Sn in C4H13N2OSn, bonded to 2 N and O, and to 3 O of the surface", "atoms_like_it_with_itself": 1, "bond_lengths_ang": {"N": [2.06, 2.23], "O": [2.17], "surface O": [2.05, 2.1, 2.11]}, "height_over_the_clean_face's_outermost_heavy_atom_ang": 0.2, "binding_energy_eV": {"r²SCAN": 491.68, "HSE06": 491.86, "PBEsol": 491.4}, "shifts": [{"from": "free Sn(NMe2)4's Sn bonded to 4 N", "eV": {"r²SCAN": 0.2, "HSE06": 0.27, "PBEsol": 0.07}, "initial-state_part_in_r²SCAN_eV": 0.93, "final-state_part_in_r²SCAN_eV": -0.73}], "in_r²SCAN": {"bader_charge_without_and_with_the_hole_e": [2.4, 2.65], "species'_gain_of_bader_electrons_with_the_hole": 0.36, "correction_for_the_hole's_images_already_included_eV": 2.65}}, {"line": "O 1s", "atom": "O2", "which_is": "O in C4H13N2OSn, bonded to H and Sn, and to Ga of the surface", "atoms_like_it_with_itself": 1, "bond_lengths_ang": {"H": [0.97], "Sn": [2.17], "surface Ga": [2.01]}, "height_over_the_clean_face's_outermost_heavy_atom_ang": -0.3, "binding_energy_eV": {"r²SCAN": 536.74, "HSE06": 536.73, "PBEsol": 536.66}, "shifts": [{"from": "the substrate's own line", "eV": {"r²SCAN": 1.0, "HSE06": 0.97, "PBEsol": 0.89}, "initial-state_part_in_r²SCAN_eV": 0.31, "final-state_part_in_r²SCAN_eV": 0.69}, {"from": "free H2O's O bonded to 2 H", "eV": {"r²SCAN": -3.16, "HSE06": -3.17, "PBEsol": -3.24}, "initial-state_part_in_r²SCAN_eV": 0.17, "final-state_part_in_r²SCAN_eV": -3.33}], "in_r²SCAN": {"bader_charge_without_and_with_the_hole_e": [-1.28, -0.8], "species'_gain_of_bader_electrons_with_the_hole": 0.24, "correction_for_the_hole's_images_already_included_eV": 2.59}}, {"line": "N 1s", "atom": "N3", "which_is": "N in C4H13N2OSn, bonded to 2 C and Sn, and to Ga of the surface", "atoms_like_it_with_itself": 1, "bond_lengths_ang": {"C": [1.47, 1.48], "Sn": [2.23], "surface Ga": [2.04]}, "height_over_the_clean_face's_outermost_heavy_atom_ang": 0.1, "binding_energy_eV": {"r²SCAN": 403.8, "HSE06": 403.92, "PBEsol": 403.9}, "shifts": [{"from": "free Sn(NMe2)4's N bonded to 2 C and Sn", "eV": {"r²SCAN": 0.42, "HSE06": 0.47, "PBEsol": 0.36}, "initial-state_part_in_r²SCAN_eV": 1.59, "final-state_part_in_r²SCAN_eV": -1.17}], "in_r²SCAN": {"bader_charge_without_and_with_the_hole_e": [-1.25, -1.19], "species'_gain_of_bader_electrons_with_the_hole": 0.3, "correction_for_the_hole's_images_already_included_eV": 2.64}}, {"line": "C 1s", "atom": "C4", "which_is": "C in C4H13N2OSn, bonded to 3 H and N", "atoms_like_it_with_itself": 4, "bond_lengths_ang": {"H": [1.09, 1.1, 1.1], "N": [1.45]}, "height_over_the_clean_face's_outermost_heavy_atom_ang": 2.9, "binding_energy_eV": {"r²SCAN": 290.84, "HSE06": 290.9, "PBEsol": 290.78}, "shifts": [{"from": "free Sn(NMe2)4's C bonded to 3 H and N", "eV": {"r²SCAN": -0.13, "HSE06": -0.08, "PBEsol": -0.17}, "initial-state_part_in_r²SCAN_eV": 0.6, "final-state_part_in_r²SCAN_eV": -0.73}], "in_r²SCAN": {"bader_charge_without_and_with_the_hole_e": [0.37, -0.74], "species'_gain_of_bader_electrons_with_the_hole": 0.17, "range_of_the_like_atoms'_initial-state_shifts_from_this_one_eV": [-0.05, 0.09], "correction_for_the_hole's_images_already_included_eV": 2.96}}, {"line": "N 1s", "atom": "N5", "which_is": "N in C4H13N2OSn, bonded to 2 C and Sn", "atoms_like_it_with_itself": 1, "bond_lengths_ang": {"C": [1.45, 1.45], "Sn": [2.06]}, "height_over_the_clean_face's_outermost_heavy_atom_ang": 2.1, "binding_energy_eV": {"r²SCAN": 403.1, "HSE06": 403.21, "PBEsol": 403.23}, "shifts": [{"from": "free Sn(NMe2)4's N bonded to 2 C and Sn", "eV": {"r²SCAN": -0.28, "HSE06": -0.24, "PBEsol": -0.32}, "initial-state_part_in_r²SCAN_eV": 0.48, "final-state_part_in_r²SCAN_eV": -0.76}], "in_r²SCAN": {"bader_charge_without_and_with_the_hole_e": [-1.27, -1.18], "species'_gain_of_bader_electrons_with_the_hole": 0.22, "correction_for_the_hole's_images_already_included_eV": 2.86}}, {"line": "O 1s", "atom": "O6", "which_is": "surface O bonded to H and Ga, and to Sn of the species", "atoms_like_it_with_itself": 1, "bond_lengths_ang": {"H": [0.99], "Ga": [1.95], "species Sn": [2.11]}, "hydrogen_bonds": ["donated to O, 1.72 Å from the H"], "height_over_the_clean_face's_outermost_heavy_atom_ang": -0.5, "binding_energy_eV": {"r²SCAN": 536.82, "HSE06": 536.84, "PBEsol": 536.73}, "shifts": [{"from": "the substrate's own line", "eV": {"r²SCAN": 1.08, "HSE06": 1.08, "PBEsol": 0.96}, "initial-state_part_in_r²SCAN_eV": 0.49, "final-state_part_in_r²SCAN_eV": 0.59}], "in_r²SCAN": {"bader_charge_without_and_with_the_hole_e": [-1.37, -0.86], "correction_for_the_hole's_images_already_included_eV": 2.53}}, {"line": "Ga 2p3/2", "atom": "Ga7", "which_is": "surface Ga bonded to 5 O, and to O of the species", "atoms_like_it_with_itself": 1, "bond_lengths_ang": {"O": [1.93, 1.94, 1.99, 2.0, 2.08], "species O": [2.01]}, "height_over_the_clean_face's_outermost_heavy_atom_ang": -1.7, "binding_energy_eV": {"r²SCAN": 1122.39, "HSE06": 1122.56, "PBEsol": 1122.13}, "shifts": [{"from": "the substrate's own line", "eV": {"r²SCAN": -0.1, "HSE06": -0.1, "PBEsol": -0.1}, "initial-state_part_in_r²SCAN_eV": -0.32, "final-state_part_in_r²SCAN_eV": 0.22}], "in_r²SCAN": {"bader_charge_without_and_with_the_hole_e": [2.01, 2.42], "correction_for_the_hole's_images_already_included_eV": 2.43}}, {"line": "O 1s", "atom": "O8", "which_is": "surface O bonded to H, and to Sn of the species", "atoms_like_it_with_itself": 1, "bond_lengths_ang": {"H": [0.96], "species Sn": [2.1]}, "hydrogen_bonds": ["accepted from O, 1.44 Å from the H"], "height_over_the_clean_face's_outermost_heavy_atom_ang": 0.5, "binding_energy_eV": {"r²SCAN": 536.65, "HSE06": 536.64, "PBEsol": 536.61}, "shifts": [{"from": "the substrate's own line", "eV": {"r²SCAN": 0.91, "HSE06": 0.89, "PBEsol": 0.84}, "initial-state_part_in_r²SCAN_eV": -0.07, "final-state_part_in_r²SCAN_eV": 0.98}], "in_r²SCAN": {"bader_charge_without_and_with_the_hole_e": [-1.29, -0.8], "correction_for_the_hole's_images_already_included_eV": 2.66}}, {"line": "Ga 2p3/2", "atom": "Ga9", "which_is": "surface Ga bonded to 4 O, and to N of the species", "atoms_like_it_with_itself": 1, "bond_lengths_ang": {"O": [1.9, 1.91, 1.94, 1.94], "species N": [2.04]}, "height_over_the_clean_face's_outermost_heavy_atom_ang": -1.9, "binding_energy_eV": {"r²SCAN": 1122.54, "HSE06": 1122.71, "PBEsol": 1122.29}, "shifts": [{"from": "the substrate's own line", "eV": {"r²SCAN": 0.05, "HSE06": 0.05, "PBEsol": 0.06}, "initial-state_part_in_r²SCAN_eV": 0.2, "final-state_part_in_r²SCAN_eV": -0.15}], "in_r²SCAN": {"bader_charge_without_and_with_the_hole_e": [1.89, 2.25], "correction_for_the_hole's_images_already_included_eV": 2.44}}], "agreement_of_the_functionals": {"shifts_whose_sign_they_agree_on": 6, "shifts_whose_sign_they_disagree_on": 0, "other_shifts_within_0.1_eV_of_zero_in_one_or_more": 4, "their_mean_span": "0.09 eV, or 12% of the shifts' mean size"}, "clean_face's_top_atoms'_binding_energies_in_r²SCAN_eV": ["O bonded to H and Ga, 0.2 Å deep: 536.30", "O bonded to H and Ga, 0.6 Å deep: 536.90", "Ga bonded to 4 O, 1.6 Å deep: 1122.52", "O bonded to H and 2 Ga, 1.7 Å deep: 536.92", "Ga bonded to 5 O, 1.9 Å deep: 1122.60", "Ga bonded to 6 O, 3.2 Å deep: 1122.49", "O bonded to 3 Ga, 1.9 Å deep: 535.66", "O bonded to 4 Ga, 3.3 Å deep: 535.92", "Ga bonded to 4 O, 3.4 Å deep: 1122.70"], "structure": {"about": "In Å, with z along the outward normal. The atoms with lines are numbered, and the rest of the species and the slab's nearest atoms follow.", "cell_ang": [[11.595, 0.0, 0.0], [-2.913, 11.854, 0.0], [0.0, 0.0, 26.0]], "atoms": ["Sn1 0.00 0.00 0.00", "O2 1.79 -1.14 -0.46", "N3 0.46 2.19 -0.04", "C4 1.39 -0.24 2.69", "N5 0.31 -0.79 1.88", "O6 -1.13 -1.63 -0.69", "Ga7 3.17 -1.40 -1.90", "O8 -1.94 0.75 0.30", "Ga9 0.20 2.39 -2.05", "C -0.87 -1.04 2.67", "H -1.32 -0.14 3.12", "H -0.62 -1.73 3.49", "H -1.63 -1.54 2.06", "H 2.28 -0.06 2.07", "H 1.66 -0.96 3.47", "H 1.13 0.70 3.19", "C -0.47 3.07 0.70", "C 1.81 2.46 0.48", "H -1.47 3.03 0.29", "H -0.09 4.10 0.65", "H -0.53 2.78 1.75", "H 2.53 1.77 0.07", "H 1.81 2.36 1.57", "H 2.12 3.48 0.24", "H 1.79 -1.85 0.19", "H -2.45 0.19 0.89", "H -0.49 -2.32 -0.98", "H -2.50 0.61 -1.01", "O 0.27 4.29 -2.04", "O 0.14 0.49 -1.99", "O 4.72 -1.41 -0.77", "H 3.67 1.04 -1.31", "O -1.14 2.40 -3.45", "O 1.52 2.53 -3.47", "O 2.95 -3.32 -2.00", "Ga -2.42 -1.53 -2.16", "O 3.08 0.58 -1.96", "O 4.38 -1.42 -3.50", "H 2.42 4.92 -1.21", "O 1.78 -1.54 -3.45", "H 4.57 2.94 -0.10", "O 4.83 2.12 -0.54", "H 0.81 6.29 0.04", "O -2.78 0.31 -1.97", "H 4.51 -1.37 0.17", "O 2.94 4.47 -1.91", "O 0.27 -3.59 -1.86", "H 0.85 -4.02 -1.19", "O -2.79 -3.36 -2.03"]}, "run_times": ["the ground state of a slab in VASP, in PBEsol and then r²SCAN and then HSE06, with its answer to a field (188 atoms): 4,093 s on 16 vCPUs (Intel Xeon).", "a core hole of a slab in VASP, in PBEsol and then r²SCAN and then HSE06, 9 runs (188 atoms): 2,879 to 3,841 s each on 16 vCPUs (AMD EPYC, Intel Xeon)."]}